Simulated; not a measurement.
{"formula": "CaPd2B", "space_group": "P6_222", "property": "optical response and colour of a metal", "method": {"name": "r²SCAN", "program": "dft", "known_error": "In our tests on 21 metals, its reflectance near 633 nm missed the measured one by 4 percentage points in the median, but by 19 to 28 in copper, TiN and AuAl₂, and in an earlier test by 38 in VN."}, "notes": ["The spectrum is that of independent particles, without local fields or spin–orbit coupling. The free electrons' damping isn't calculated, but taken as 0.1 eV. The transitions between bands are smeared by 0.1 eV, and their lifetimes, which would smooth peaks and dips, are left out.", "A reflectance is a flat surface's at normal incidence, and the colour is that of its mirror reflection in daylight. They and ε are means over polarisations. The film is free-standing and has that mean ε, and the sunlight is AM1.5G. The sphere is far smaller than the wavelength, and a value for a range is a mean over photon energy. The dip is the lowest clear local minimum from 390 to 750 nm, and its place is only rough.", "The lowest plasmon is taken as the first energy at which ε₁ rises through zero with an ε₂ under 2, or under 5 if that zero is sharp. The strongest peak of energy loss can lie far higher. Over 8 eV ε₁ often grazes zero, so the plasmon can be many eV wide, and another zero could have counted. Its energy hasn't been tested against measurement."], "structure": {"cell": {"a": 5.439, "c": 7.597}, "sites": [["Ca", "3c", 0.5, 0, 0], ["Pd", "6i", 0.1475, 0.295, 0], ["B", "3d", 0.5, 0, 0.5]], "relaxed_in": "r²SCAN", "starting_structure": "a calculated one from the Alexandria database"}, "values": {"unscreened_plasma_energy_of_free_electrons_eV": 3.34, "least_unscreened_plasma_energy_over_polarisations_eV": 2.96, "polarisation_of_plasmon_and_onset": "along c", "lowest_plasmon_eV": 10.92, "interband_onset_eV": null, "reflectance_percent": {"450 nm": 44, "550 nm": 57, "633 nm": 61, "650 nm": 61}, "permittivity_at_633_nm": {"ε1": -7.6, "ε2": 17}, "dip_in_reflectance": {"wavelength_nm": 490, "reflectance_percent": 40}, "interband_ε2": {"0.5 eV": 71, "0.75 eV": 29, "1 eV": 29, "1.25 eV": 31, "1.5 eV": 21, "2 eV": 15, "3 eV": 8.8, "5 eV": 5.9}, "plasmonic_quality_−ε1/ε2_at_633_nm": 0.45, "colour_CIELAB": {"L*": 79, "a*": 5, "b*": 12, "C*": 13}, "sunlight_absorbed_by_an_opaque_piece_percent": 42, "daylight_through_a_10_nm_film_percent": 38, "width_of_hyperbolic_range_eV": 0.0, "absorption_of_a_small_sphere_in_water_um2_per_um3": {"400 to 700 nm": 24, "700 to 1350 nm": 6.0}, "mean_interband_ε2_from_800_to_2500_nm": 32}, "ground_state": {"method": "r²SCAN", "program": "dft", "energy_above_hull_meV_per_atom": 77, "magnetic_order": "none"}, "notes_on_the_results": {"notes": ["The free electrons' plasma energy is 3.34 eV (3.0 across c and 4.0 along c). The plasmon is given for light polarised along c, where the crystal conducts best. That polarisation's ε₁ first rises through zero at 1.71 eV, but with an ε₂ of 15 that is too damped to count as a plasmon. The lowest zero that is sharp, or has little loss, is the plasmon at 10.92 eV.", "Up to 8 eV, the mean ε₂ of the transitions between bands has a local peak of 10 at 2.8 eV. For light polarised along c, the ε₂ of the transitions between bands is already over 1 at 0.3 eV, the lowest energy that is looked at, so no onset is given. A clear window, in which it stays under 1 just above the plasmon, is looked for only where the plasmon lies under 5 eV.", "At 633 nm, depending on the polarisation, it reflects 63% across c and 58% along c, a contrast of 5 points.", "Between 0.5 and 5 eV, a small sphere of it in water absorbs with its most prominent peak at 2.39 eV, where its cross-section for each volume is 32 μm² per μm³ and ε is −1.1 + 7.3i for the polarisation that absorbs most. By 5 eV that cross-section has risen further, to 70. The sphere's plasmon needs ε₁ near −3.5 and a small ε₂.", "From 3.57 eV to 5.02 eV, ε₁ is negative for one polarisation and positive for another, and that is the widest of several such stretches. But to count as hyperbolic it has to be larger in size than ε₂ in both, and no such range is 0.05 eV wide. Within that stretch it comes nearest at 4.36 eV, where ε is −0.88 + 5.2i across c and 1.1 + 6.5i along c."]}, "run_times": {"this_property": ["r²SCAN single point with independent-particle optics (12 atoms, 384 k-points, 179 bands, k·p interpolation between the k-points): 2.0 min on 4 vCPUs (AMD EPYC)."]}}